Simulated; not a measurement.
{"reaction": "Si(OMe)3(OtBu) → Si(OH)(OMe)3 + Me2C=CH2", "what": "Loss of an alkene from OtBu in (tert-butoxy)trimethoxysilane, in the gas", "ligands": {"OMe": "methoxo", "OtBu": "tert-butoxo", "OH": "hydroxo"}, "about": "Each species is calculated as one uncharged molecule in vacuum, in its lowest form found, whatever its form in a real solid, liquid or vapour. Molecules are chosen to fill series, and some have never been made.", "series": ["Loss of an alkene from OtBu in M(OMe)3(OtBu), in the gas", "Loss of an alkene from X in Si(OMe)3X, in the gas", "Loss of an alkene from OtBu in Si(OtBu)Z3, in the gas"], "method": {"program": "The DFT code, in Gaussian basis sets, with all electrons and scalar relativity (X2C).", "structures": "Shapes, conformers and spins were searched with the learned potential OrbMol-v2. The lowest few of each spin were then relaxed in PBE0-D3(BJ), which also gave the harmonic vibrations. That used x2c-TZVPPall on C and H, and the energies' basis on other atoms.", "energies": "Single points on those structures, each with a search for lower electronic states, in x2c-TZVPPall (quadruple zeta from K on) with added diffuse functions, and with no counterpoise correction. Open shells are unrestricted, and so is a singlet where that lowers it. Each species has the spin that is lowest in ωB97M-V, which is the main method. ωB97M(2) is a double hybrid.", "CCSD(T)": "On restricted Hartree–Fock orbitals, in x2c-TZVPPall, plus MP2's change on going to x2c-QZVPPall with added diffuse functions. Hf to Hg instead have cc-pwCVTZ-PP and cc-pwCVQZ-PP, with core potentials. The valence is correlated, with any shells just under it, and the rest is frozen. It isn't extrapolated to a complete basis.", "thermal_terms": "An ideal gas at 1 bar, of rigid rotors with PBE0-D3(BJ)'s unscaled harmonic vibrations. The entropy of modes under about 100 cm⁻¹ is damped by Grimme's formula. Only one conformer counts, so entropies and free energies of floppy molecules are rough. All the methods share these terms, and the spin–orbit shift.", "charges_and_bond_orders": "Intrinsic charges and spin populations come from the DFT code's own form of intrinsic atomic orbitals, and bond orders are Wiberg–Mayer indices in similar orbitals.", "spin_orbit_coupling": "Only degenerate radicals' first-order lowering is counted, from their PBE0 orbitals, or for a free atom from the DFT code's built-in PBE atom."}, "check_against_measurements": "This kind of step is unchecked, as the check had no such case. On 16 measured enthalpies of reductive elimination (of H2, CH4, SiH4 or a halogen, mostly from groups 13 and 14), ωB97M-V is off by a mean of 11 kJ/mol (3.7%), and passes the marks that were set beforehand.", "check_of_the_search": "Of 139 random reactions that were searched again, with 2.5 times the effort and other random starts, 0 of 263 species and 2 of 32 saddles came out over 4 kJ/mol lower. The largest fall in a barrier was 41 kJ/mol (13%). The reaction enthalpies moved by a mean of 0.1 kJ/mol (0.04%). That leaves out 1 whose repeat hadn't ended.", "products_less_reactants": {"enthalpy_at_298_K_kJ_per_mol": {"ωB97M-V": 64.8, "PBE0-D3(BJ)": 66.8, "r²SCAN-D4": 64.4, "ωB97M(2)": 64.8, "CCSD(T)": 60.5}, "agreement": "The 5 values agree on its sign. They span 6 kJ/mol, or 10% of ωB97M-V's.", "its_parts_kJ_per_mol": {"ωB97M-V electronic energy": 74.4, "spin–orbit shift": 0.0, "PBE0-D3(BJ) zero-point energy": -11.8, "heating to 298 K": 2.3}, "PBE0-D3(BJ)_entropy_at_298_K_J_per_mol_K": 191, "ωB97M-V_Gibbs_energy_at_1_bar_kJ_per_mol": {"298 K": 8, "500 K": -33, "700 K": -74}, "D3(BJ)_dispersion's_part_of_PBE0's_value_kJ_per_mol": 18.5}, "barrier": {"path": "One step, in the reactant's spin, in which a hydrogen moves from the alkyl group's second carbon to the ligand's donor atom, whose bond to that group breaks. No other mechanism was searched, and one may be faster.", "search": "It's the lowest found in 48 tries with the learned potential OrbMol-v2, refined in PBE0-D3(BJ). Only the potential's own saddle, which lies close by, was followed downhill to both sides.", "check_against_measurements": "This kind of step is unchecked, as the check had no such case. A check on 9 measured activation energies (of β-hydride elimination from alkyls of B, Al and Ga, and of the decay of SiH4, Si2H6 and GeH4) missed its marks, as only 5 gave a saddle in PBE0. With ωB97M-V added for such saddles, 9 of the same cases give one, and ωB97M-V is off by a mean of 10 kJ/mol (6.3%), and most on Si2H6, whose saddle lies under its products. Its changes between like molecules are 83% off, and too few are clear for a verdict.", "from_the_separate_reactants_to_the_saddle_without_tunnelling": {"enthalpy_at_298_K_kJ_per_mol": {"ωB97M-V": 226.6, "PBE0-D3(BJ)": 220.1, "r²SCAN-D4": 204.9, "ωB97M(2)": 230.3, "CCSD(T)": 237.2}, "agreement": "The 5 values agree on its sign. They span 32 kJ/mol, or 14% of ωB97M-V's.", "its_parts_kJ_per_mol": {"ωB97M-V electronic energy": 245.4, "spin–orbit shift": 0.0, "PBE0-D3(BJ) zero-point energy": -20.1, "heating to 298 K": 1.2}, "PBE0-D3(BJ)_entropy_at_298_K_J_per_mol_K": 13, "ωB97M-V_Gibbs_energy_at_1_bar_kJ_per_mol": {"298 K": 223, "500 K": 220, "700 K": 218}, "D3(BJ)_dispersion's_part_of_PBE0's_value_kJ_per_mol": 0.4}, "saddle_in_PBE0-D3(BJ)": {"imaginary_wavenumber_cm⁻¹": 1290, "breaking": [{"bond": "C–H", "length_Å": 1.235, "order": 0.53}, {"bond": "O–C", "length_Å": 2.242, "order": 0.2}], "forming": [{"bond": "O–H", "length_Å": 1.452, "order": 0.22}], "moving_hydrogen's_intrinsic_charge_e": 0.34, "centre's_intrinsic_charge_e": 1.77, "atoms_Å": "Si 0.000 0.000 0.000; C -0.932 -1.248 2.173; O -0.270 -1.325 0.935; H -0.761 -2.180 2.716; H -0.561 -0.415 2.776; H -2.013 -1.123 2.038; C -1.981 -0.533 -1.708; O -1.355 0.394 -0.854; H -1.335 -0.795 -2.552; H -2.243 -1.454 -1.178; H -2.898 -0.084 -2.095; C 2.287 -1.123 -0.809; O 1.064 -0.517 -1.140; H 2.935 -0.441 -0.246; H 2.799 -1.399 -1.733; H 2.135 -2.026 -0.210; C 1.487 3.608 0.885; C 0.388 3.388 0.030; C -0.994 3.652 0.479; C 0.605 3.078 -1.399; O 0.425 1.290 0.819; H 1.308 4.147 1.808; H 2.461 3.739 0.427; H 1.313 2.405 1.100; H -1.692 2.948 0.031; H -1.251 4.664 0.138; H -1.075 3.626 1.563; H -0.181 2.438 -1.794; H 1.579 2.623 -1.569; H 0.579 4.036 -1.935"}}, "rates": {"method": "Transition-state theory for this one path, with no tunnelling or recrossing. It's capped where the step or its reverse would outrun the collisions of hard spheres 5 Å across. It's the forward rate alone, in the high-pressure limit, so a small molecule at a reactor's pressure can be far slower, and a surface far faster. The rates aren't checked against measurements, and an error of 10 kJ/mol changes one 8-fold at 300 °C. The methods share their entropies, whose error can be tenfold too, and isn't in the spread.", "200 °C": {"log10_of_the_rate_per_s": {"ωB97M-V": -11.3, "PBE0-D3(BJ)": -10.6, "r²SCAN-D4": -9.0, "ωB97M(2)": -11.8, "CCSD(T)": -12.5}, "spread_across_methods_in_powers_of_ten": 3.6, "in_ωB97M-V": {"set_by": "the saddle", "ΔH_kJ_per_mol": 227, "log10_of_the_prefactor_of_exp(−ΔH/RT)_per_s": 13.7}}, "300 °C": {"log10_of_the_rate_per_s": {"ωB97M-V": -6.9, "PBE0-D3(BJ)": -6.3, "r²SCAN-D4": -4.9, "ωB97M(2)": -7.2, "CCSD(T)": -7.9}, "spread_across_methods_in_powers_of_ten": 2.9, "in_ωB97M-V": {"set_by": "the saddle", "ΔH_kJ_per_mol": 227, "log10_of_the_prefactor_of_exp(−ΔH/RT)_per_s": 13.8}}, "400 °C": {"log10_of_the_rate_per_s": {"ωB97M-V": -3.8, "PBE0-D3(BJ)": -3.3, "r²SCAN-D4": -2.1, "ωB97M(2)": -4.1, "CCSD(T)": -4.6}, "spread_across_methods_in_powers_of_ten": 2.5, "in_ωB97M-V": {"set_by": "the saddle", "ΔH_kJ_per_mol": 227, "log10_of_the_prefactor_of_exp(−ΔH/RT)_per_s": 13.8}}}, "species": [{"species": "Si(OMe)3(OtBu)", "name": "(tert-butoxy)trimethoxysilane", "formula": "C7H18O4Si", "spin": "singlet", "starts_relaxed": {"by the learned potential": 40, "by DFT, until clearly higher": 2}, "in_PBE0-D3(BJ)": {"bonds_to_the_centre": [{"ligand": "OMe", "count": 3, "distances_Å": {"Si–O": 1.628}, "bond_order": 0.76, "relaxed_force_constant_N_per_m": 487, "ligand's_intrinsic_charge_e": -0.46}, {"ligand": "OtBu", "count": 1, "distances_Å": {"Si–O": 1.618}, "bond_order": 0.8, "relaxed_force_constant_N_per_m": 501, "ligand's_intrinsic_charge_e": -0.43}], "angles_degrees": {"O–Si–O": [106, 107, 109, 113, 115]}, "centre's_charge_e": {"intrinsic": 1.81, "Bader": 3.27}, "dipole_moment_D": 0.43, "highest_filled_level_eV": -7.99, "orbital_gap_eV": 7.8, "zero_point_energy_kJ_per_mol": 671.9, "entropy_at_298_K_J_per_mol_K": 550, "strongest_harmonic_infrared_bands_[cm⁻¹,km/mol]": [[861, 211], [1097, 354], [1149, 559], [1217, 369], [3026, 186]], "atoms_Å": "Si 0.000 0.000 0.000; C -0.758 -1.046 2.345; O -0.101 -1.190 1.106; H -0.627 -1.970 2.909; H -0.338 -0.217 2.920; H -1.829 -0.870 2.209; C -2.043 -0.627 -1.605; O -1.414 0.302 -0.749; H -1.414 -0.853 -2.470; H -2.268 -1.561 -1.082; H -2.979 -0.188 -1.953; C 2.335 -0.981 -0.864; O 1.034 -0.519 -1.143; H 2.953 -0.188 -0.430; H 2.790 -1.303 -1.801; H 2.315 -1.826 -0.171; C 1.509 3.382 1.294; C 0.482 2.708 0.400; C -0.903 3.287 0.640; C 0.879 2.842 -1.062; O 0.471 1.331 0.790; H 1.561 4.451 1.082; H 2.496 2.946 1.132; H 1.240 3.247 2.342; H -1.640 2.773 0.022; H -0.922 4.351 0.397; H -1.183 3.166 1.688; H 0.149 2.353 -1.710; H 1.856 2.391 -1.238; H 0.930 3.896 -1.343"}}, {"species": "Si(OH)(OMe)3", "name": "hydroxytrimethoxysilane", "formula": "C3H10O4Si", "spin": "singlet", "starts_relaxed": {"by the learned potential": 32, "by DFT, until clearly higher": 2}, "in_PBE0-D3(BJ)": {"bonds_to_the_centre": [{"ligand": "OH", "count": 1, "distances_Å": {"Si–O": 1.632}, "bond_order": 0.78, "relaxed_force_constant_N_per_m": 491, "ligand's_intrinsic_charge_e": -0.46}, {"ligand": "OMe", "count": 3, "distances_Å": {"Si–O": 1.623}, "bond_order": 0.77, "relaxed_force_constant_N_per_m": 499, "ligand's_intrinsic_charge_e": -0.46}], "angles_degrees": {"O–Si–O": [107, 115]}, "centre's_charge_e": {"intrinsic": 1.83, "Bader": 3.27}, "dipole_moment_D": 0.33, "highest_filled_level_eV": -8.17, "orbital_gap_eV": 7.97, "zero_point_energy_kJ_per_mol": 376.7, "entropy_at_298_K_J_per_mol_K": 452, "strongest_harmonic_infrared_bands_[cm⁻¹,km/mol]": [[800, 160], [899, 223], [1152, 604], [1220, 322], [3030, 179]], "atoms_Å": "Si 0.000 0.000 0.000; O 1.229 -0.260 -1.042; H 1.077 -0.899 -1.736; C -0.904 2.434 -0.679; O -1.122 1.049 -0.523; H -0.558 2.886 0.254; H -1.849 2.895 -0.967; H -0.165 2.632 -1.461; C -1.950 -1.578 0.938; O -0.744 -1.428 0.221; H -2.234 -2.629 0.907; H -2.749 -0.980 0.493; H -1.830 -1.279 1.984; C 1.769 0.111 2.014; O 0.645 0.642 1.346; H 2.025 0.784 2.833; H 2.626 0.029 1.341; H 1.552 -0.877 2.429"}}, {"species": "Me2C=CH2", "name": "isobutene", "formula": "C4H8", "smiles": "C=C(C)C", "spin": "singlet"}], "run_times": ["search over shapes, conformers and spins, with the learned potential OrbMol-v2, 3 runs (12 to 30 atoms): 18 to 211 s each on 4 vCPUs (AMD EPYC, Intel Xeon).", "PBE0-D3(BJ) relaxations and vibrations, in the DFT code (30 atoms): 193 s on 16 vCPUs (AMD EPYC).", "single points in four functionals, with PBE0's charges and bond orders, in the DFT code, 2 runs (30 atoms): 129 to 162 s each on 16 vCPUs (AMD EPYC).", "PBE0-D3(BJ) relaxations and vibrations, in the DFT code (18 atoms): 52 s on 8 vCPUs (AMD EPYC).", "single points in four functionals, with PBE0's charges and bond orders, in the DFT code (18 atoms): 54 s on 8 vCPUs (AMD EPYC).", "PBE0-D3(BJ) relaxations and vibrations, in the DFT code (12 atoms): 16 s on 4 vCPUs (AMD EPYC).", "single points in four functionals, with PBE0's charges and bond orders, in the DFT code (12 atoms): 53 s on 4 vCPUs (AMD EPYC).", "CCSD(T) in a triple-zeta basis, and MP2 in a quadruple-zeta one, in the DFT code, 2 runs (30 atoms): 54 to 55 s each on one H200.", "CCSD(T) in a triple-zeta basis, and MP2 in a quadruple-zeta one, in the DFT code (18 atoms): 167 s on 16 vCPUs (AMD EPYC).", "CCSD(T) in a triple-zeta basis, and MP2 in a quadruple-zeta one, in the DFT code (12 atoms): 16 s on 8 vCPUs (AMD EPYC).", "search for the saddle point, with the learned potential OrbMol-v2 (30 atoms): 751 s on 4 vCPUs (AMD EPYC).", "PBE0-D3(BJ) saddle search and vibrations, in the DFT code (30 atoms): 176 s on 16 vCPUs (AMD EPYC)."]}